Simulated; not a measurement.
{"formula": "Ba3TaAs3O", "space_group": "Pnma", "property": "lattice thermal conductivity", "of": {"temperature_K": 300}, "method": {"name": "the phonons' Boltzmann equation with three-phonon, four-phonon and isotope scattering, and wave-like tunnelling between branches, on forces from r²SCAN+rVV10", "program": "The DFT code, phono3py 4.13 and FourPhonon 1.3, with our own scripts for the force constants", "known_error": "In our test of r²SCAN near 300 K on 44 crystals that are bonded in three dimensions, it lay typically 13% above single crystals' measured values and 50% above polycrystals', and one in ten was off by a factor of 2."}, "notes": ["The conductivity is a mean over directions, for the perfect lattice as it is at 0 K, whether or not that survives to this temperature.", "The force constants were fitted to the forces in 46 randomly displaced supercells, with Born charges found by perturbation theory with r²SCAN.", "The strongest bonds set the cubic forces' share, which says little of a loosely held atom.", "The carriers' medians are weighted by the heat that each mode carries, and that of the free path needn't be the product of the other two. These medians follow whichever modes still carry the heat, so more scattering can raise them.", "Branches are counted from the lowest at each wavevector.", "The phonons' mesh has 225 wavevectors, and a listed mode's share of the heat is that of all its equivalent wavevectors together. The modes nearest Γ also stand for the longer waves that the mesh misses, so their shares, and those of the lowest frequencies, depend on the mesh.", "Tunnelling between branches is in the conductivity, and is left out of the shares of the heat and of the medians.", "An element's sites are numbered in the order in which the structure lists them.", "Wavevectors q are in the reciprocal axes of the conventional cell.", "The values leave out spin–orbit coupling.", "The remaining notes are on the crystal's structure and ground state.", "The gap in r²SCAN+rVV10 is typically 20 to 30% too narrow, by our tests."], "values": {"conductivity_W_per_m_K": 2.0, "conductivity_by_axis_W_per_m_K": {"a": 2.5, "b": 2.2, "c": 1.3}, "isotopically_pure_conductivity_W_per_m_K": 2.0, "conductivity_in_100_nm_grains_W_per_m_K": 1.4, "conductivity_by_axis_within_one_100_nm_grain_W_per_m_K": {"a": 1.9, "b": 1.6, "c": 0.85}, "frequency_below_which_heat_is_carried_in_100_nm_grains_cm-1": {"50%": 41, "90%": 85}, "percent_of_heat_by_the_lowest_three_branches_in_100_nm_grains": 39, "lattice_thermal_diffusivity_mm2_per_s": 1.6, "isochoric_heat_capacity_MJ_per_m3_K": 1.22, "heat_carriers": {"median_free_path_nm": 23, "median_speed_km_per_s": 1.7, "median_lifetime_ps": 12, "percent_of_heat_capacity_that_carries_half_the_heat": 1.8}, "frequency_below_which_heat_is_carried_cm-1": {"50%": 32, "90%": 75}, "percent_of_heat_by_frequency_cm-1": {"0 to 10": 12, "10 to 20": 12, "20 to 30": 20, "30 to 40": 16, "40 to 50": 14, "50 to 60": 7, "60 to 70": 6, "70 to 80": 4, "80 to 90": 2, "90 to 100": 2, "over 100": 4}, "percent_of_heat_by_branch": {"1": 22, "2": 18, "3": 10, "4": 11, "5": 5, "6": 3, "7 to 96": 30}, "modes_that_carry_the_most_heat": [{"branch": 2, "at": "q = (0, 0, 1/5)", "equivalent_wavevectors": 2, "frequency_cm-1": 9, "speed_km_per_s": 1.7, "lifetime_ps": 350, "percent_of_heat": 3.2}, {"branch": 2, "at": "q = (1/9, 0, 0)", "equivalent_wavevectors": 2, "frequency_cm-1": 9, "speed_km_per_s": 1.7, "lifetime_ps": 260, "percent_of_heat": 2.8}, {"branch": 1, "at": "q = (0, 1/5, 1/5)", "equivalent_wavevectors": 4, "frequency_cm-1": 12, "speed_km_per_s": 1.6, "lifetime_ps": 120, "percent_of_heat": 1.9}, {"branch": 1, "at": "q = (1/9, 1/5, 0)", "equivalent_wavevectors": 4, "frequency_cm-1": 12, "speed_km_per_s": 1.7, "lifetime_ps": 98, "percent_of_heat": 1.8}, {"branch": 2, "at": "q = (0, 1/5, 0)", "equivalent_wavevectors": 2, "frequency_cm-1": 9, "speed_km_per_s": 1.6, "lifetime_ps": 160, "percent_of_heat": 1.8}, {"branch": 4, "at": "q = (1/9, 0, 1/5)", "equivalent_wavevectors": 4, "frequency_cm-1": 25, "speed_km_per_s": 3.3, "lifetime_ps": 26, "percent_of_heat": 1.7}, {"branch": 1, "at": "q = (0, 0, 1/5)", "equivalent_wavevectors": 2, "frequency_cm-1": 6, "speed_km_per_s": 1.2, "lifetime_ps": 340, "percent_of_heat": 1.6}, {"branch": 4, "at": "q = (1/9, 1/5, 1/5)", "equivalent_wavevectors": 8, "frequency_cm-1": 30, "speed_km_per_s": 2.8, "lifetime_ps": 18, "percent_of_heat": 1.6}], "heat_capacity_weighted_anharmonic_linewidth_percent_of_frequency": 1.3, "cubic_forces_at_classical_thermal_displacements_percent_of_harmonic": 18, "four_phonon_percent_of_heat_carrying_phonons_scattering": 5, "tunnelling_percent_of_conductivity": 6}, "structure": {"cell": {"a": 6.747, "b": 11.113, "c": 13.498}, "sites": [["Ba", "4c", 0.2228, 0.25, 0.1267], ["Ba", "8d", 0.2433, 0.546, 0.3681], ["Ta", "4c", 0.162, 0.25, 0.545], ["As", "4c", 0.2238, 0.25, 0.3656], ["As", "8d", 0.2355, 0.5558, 0.1169], ["O", "4c", 0.3864, 0.25, 0.9464]], "relaxed_in": "r²SCAN+rVV10", "starting_structure": "a measured one from the Crystallography Open Database"}, "ground_state": {"method": "r²SCAN+rVV10", "program": "dft", "energy_above_hull_meV_per_atom": 0, "magnetic_order": "none"}, "notes_on_the_results": {"notes": ["The conductivity would be 7% higher without four-phonon scattering, and 1% lower in the relaxation-time approximation.", "Our own correction for the longest sound waves, which phono3py's mesh samples poorly, gives 11% of the conductivity.", "The grains' walls are taken to scatter every phonon. The conductivity in grains includes 0.13 W/(m K) of tunnelling, which was calculated again with the walls' scattering added to the modes' widths. The values by axis within one grain include tunnelling.", "Tunnelling isn't calculated again for the mean values without four-phonon scattering and with one isotope of each element, but is held at 0.13 W/(m K).", "By the fitted force constants, the lowest optical mode at Γ is 16 cm⁻¹, moving the atoms mostly along b, with 45% of its kinetic energy on Ba (36% on Ba2), 34% on As (27% on As2) and 20% on Ta; and the lowest mode of the waves that double the cell, at q = (0, 0, 1/2), is 14 cm⁻¹, moving the atoms mostly along b, with 47% of its kinetic energy on Ba (34% on Ba2 and 14% on Ba1), 29% on As (21% on As2) and 22% on Ta. Under 40 cm⁻¹ the fit can be off by tens of cm⁻¹, and can hide a weak instability. A mode can be low because its atoms are heavy, so these shares needn't show which atom is held most loosely.", "A separate calculation of its harmonic spectrum, by frozen waves, found no imaginary mode at its own wavevectors."]}, "run_times": {"this_property": ["Drawing of randomly displaced supercells: 2 s on 4 vCPUs (Intel Xeon).", "r²SCAN+rVV10 single point, 50 runs: from 22 s (128 atoms, 1 k-point) to 2.7 min (160 atoms, 2×2×2 k-mesh) on 16 vCPUs (AMD EPYC), summing to 41 min.", "r²SCAN DFPT permittivity and Born charges with their ground state (32 atoms, 24 k-points, further k-points of its own for the field's response): 2.3 min on 16 vCPUs (AMD EPYC).", "phono3py and FourPhonon, phonon Boltzmann transport with three-phonon scattering and randomly sampled four-phonon processes, after a fit of force constants to given forces (32 atoms, 225 three-phonon q-points): 5.4 min on 16 vCPUs (AMD EPYC).", "Together these used 13 vCPU-hours."]}}